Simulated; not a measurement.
{"reaction": "SiCl4(NH2Me) → SiCl4 + MeNH2", "what": "Loss of NH2Me from tetrachloro(methylamine)silicon as a neutral molecule, in the gas", "ligands": {"NH2Me": "methylamine"}, "about": "Each species is calculated as one uncharged molecule in vacuum, in its lowest form found, whatever its form in a real solid, liquid or vapour. Molecules are chosen to fill series, and some have never been made.", "series": ["Loss of NH2Me from MCl4(NH2Me) as a neutral molecule, in the gas", "Loss of L from SiCl4L as a neutral molecule, in the gas"], "method": {"program": "The DFT code, in Gaussian basis sets, with all electrons and scalar relativity (X2C).", "structures": "Shapes, conformers and spins were searched with the learned potential OrbMol-v2. The lowest few of each spin were then relaxed in PBE0-D3(BJ), which also gave the harmonic vibrations. That used x2c-TZVPPall on C and H, and the energies' basis on other atoms.", "energies": "Single points on those structures, each with a search for lower electronic states, in x2c-TZVPPall (quadruple zeta from K on) with added diffuse functions, and with no counterpoise correction. Open shells are unrestricted, and so is a singlet where that lowers it. Each species has the spin that is lowest in ωB97M-V, which is the main method. ωB97M(2) is a double hybrid.", "CCSD(T)": "On restricted Hartree–Fock orbitals, in x2c-TZVPPall, plus MP2's change on going to x2c-QZVPPall with added diffuse functions. Hf to Hg instead have cc-pwCVTZ-PP and cc-pwCVQZ-PP, with core potentials. The valence is correlated, with any shells just under it, and the rest is frozen. It isn't extrapolated to a complete basis.", "thermal_terms": "An ideal gas at 1 bar, of rigid rotors with PBE0-D3(BJ)'s unscaled harmonic vibrations. The entropy of modes under about 100 cm⁻¹ is damped by Grimme's formula. Only one conformer counts, so entropies and free energies of floppy molecules are rough. All the methods share these terms, and the spin–orbit shift.", "charges_and_bond_orders": "Intrinsic charges and spin populations come from the DFT code's own form of intrinsic atomic orbitals, and bond orders are Wiberg–Mayer indices in similar orbitals.", "spin_orbit_coupling": "Only degenerate radicals' first-order lowering is counted, from their PBE0 orbitals, or for a free atom from the DFT code's built-in PBE atom."}, "check_against_measurements": "This reaction counts as unchecked, as the check had too few cases like it. On 25 measured binding enthalpies of neutral ligands (mostly CO on transition metals, and amines and ethers on group 13), ωB97M-V is off by a mean of 13 kJ/mol (12%), and misses the marks that were set beforehand.", "check_of_the_search": "Of 139 random reactions that were searched again, with 2.5 times the effort and other random starts, 0 of 263 species and 2 of 32 saddles came out over 4 kJ/mol lower. The largest fall in a barrier was 41 kJ/mol (13%). The reaction enthalpies moved by a mean of 0.1 kJ/mol (0.04%). That leaves out 1 whose repeat hadn't ended.", "products_less_reactants": {"enthalpy_at_298_K_kJ_per_mol": {"ωB97M-V": 23.3, "PBE0-D3(BJ)": 26.4, "r²SCAN-D4": 22.9, "ωB97M(2)": 22.4, "CCSD(T)": 20.8}, "agreement": "The 5 values agree on its sign. They span 6 kJ/mol, or 24% of ωB97M-V's.", "its_parts_kJ_per_mol": {"ωB97M-V electronic energy": 33.2, "spin–orbit shift": 0.0, "PBE0-D3(BJ) zero-point energy": -11.8, "heating to 298 K": 1.9}, "PBE0-D3(BJ)_entropy_at_298_K_J_per_mol_K": 156, "ωB97M-V_Gibbs_energy_at_1_bar_kJ_per_mol": {"298 K": -23, "500 K": -56, "700 K": -88}, "D3(BJ)_dispersion's_part_of_PBE0's_value_kJ_per_mol": 17.0}, "the_broken_bond_in_PBE0-D3(BJ)": {"ligand": "NH2Me", "distances_Å": {"Si–N": 2.067}, "bond_order": 0.41, "relaxed_force_constant_N_per_m": 71, "ligand's_intrinsic_charge_e": 0.28, "ligand's_Bader_charge_e": 0.06, "electronic_energy_to_part_the_unrelaxed_fragments_kJ_per_mol": 142, "their_relaxation_afterwards_kJ_per_mol": {"the rest": -103, "the ligand": -2}}, "ceilings_on_the_rate": {"method": "A rough ceiling, as no path was searched: the equilibrium constant, times the rate at which the two products would rejoin if every collision of hard spheres 5 Å across did so, and at most kT/h. A barrier to rejoining, a change of spin or the need to line up makes the real rate lower, perhaps by powers of ten. It's the forward rate alone, in the high-pressure limit, so a small molecule at a reactor's pressure can be far slower, and a surface far faster. The rates aren't checked against measurements, and an error of 10 kJ/mol changes one 8-fold at 300 °C. The methods share their entropies, whose error can be tenfold too, and isn't in the spread.", "200 °C": "In every method it's at the cap that kT/h sets, 10^13.0 per s, so the energies don't limit it.", "300 °C": "In every method it's at the cap that kT/h sets, 10^13.1 per s, so the energies don't limit it.", "400 °C": "In every method it's at the cap that kT/h sets, 10^13.1 per s, so the energies don't limit it."}, "species": [{"species": "SiCl4(NH2Me)", "name": "tetrachloro(methylamine)silicon", "formula": "CH5Cl4NSi", "spin": "singlet", "starts_relaxed": {"by the learned potential": 40, "by DFT, until clearly higher": 4}, "in_PBE0-D3(BJ)": {"bonds_to_the_centre": [{"ligand": "Cl", "count": 3, "distances_Å": {"Si–Cl": 2.087}, "bond_order": 0.8, "relaxed_force_constant_N_per_m": 214, "ligand's_intrinsic_charge_e": -0.35}, {"ligand": "Cl", "count": 1, "distances_Å": {"Si–Cl": 2.103}, "bond_order": 0.78, "relaxed_force_constant_N_per_m": 210, "ligand's_intrinsic_charge_e": -0.37}, {"ligand": "NH2Me", "count": 1, "distances_Å": {"Si–N": 2.067}, "bond_order": 0.41, "relaxed_force_constant_N_per_m": 71, "ligand's_intrinsic_charge_e": 0.28}], "angles_degrees": {"Cl–Si–Cl": [95, 96, 118, 122], "Cl–Si–N": [83, 85, 179]}, "centre's_charge_e": {"intrinsic": 1.12, "Bader": 2.95}, "dipole_moment_D": 6.25, "highest_filled_level_eV": -8.17, "orbital_gap_eV": 7.32, "zero_point_energy_kJ_per_mol": 199.7, "entropy_at_298_K_J_per_mol_K": 416, "strongest_harmonic_infrared_bands_[cm⁻¹,km/mol]": [[494, 250], [553, 122], [565, 168], [721, 90], [1080, 84]], "atoms_Å": "Si 0.000 0.000 0.000; Cl -1.139 1.062 1.389; Cl 0.063 0.716 -1.953; Cl 0.528 -1.957 0.470; Cl 1.845 0.834 0.568; C -1.945 -1.794 -1.602; N -1.833 -0.795 -0.529; H -1.356 -2.667 -1.333; H -2.986 -2.086 -1.749; H -1.553 -1.369 -2.521; H -2.203 -1.173 0.338; H -2.403 0.017 -0.749"}}, {"species": "SiCl4", "name": "silicon tetrachloride", "formula": "Cl4Si", "spin": "singlet", "starts_relaxed": {"by the learned potential": 16, "by DFT, until clearly higher": 3}, "in_PBE0-D3(BJ)": {"bonds_to_the_centre": [{"ligand": "Cl", "count": 4, "distances_Å": {"Si–Cl": 2.022}, "bond_order": 0.91, "relaxed_force_constant_N_per_m": 307, "ligand's_intrinsic_charge_e": -0.28}], "angles_degrees": {"Cl–Si–Cl": [109, 110]}, "centre's_charge_e": {"intrinsic": 1.13, "Bader": 2.96}, "dipole_moment_D": 0.0, "highest_filled_level_eV": -9.56, "orbital_gap_eV": 8.68, "zero_point_energy_kJ_per_mol": 19.2, "entropy_at_298_K_J_per_mol_K": 332, "strongest_harmonic_infrared_bands_[cm⁻¹,km/mol]": [[216, 16], [619, 517]], "atoms_Å": "Si 0.000 0.000 0.000; Cl 1.470 -1.113 -0.829; Cl 0.622 1.916 0.169; Cl -0.445 -0.730 1.832; Cl -1.647 -0.074 -1.170"}}, {"species": "MeNH2", "name": "methylamine", "formula": "CH5N", "smiles": "CN", "spin": "singlet"}], "run_times": ["search over shapes, conformers and spins, with the learned potential OrbMol-v2, 3 runs (5 to 12 atoms): 12 to 55 s each on 4 vCPUs (AMD EPYC, Intel Xeon).", "PBE0-D3(BJ) relaxations and vibrations, in the DFT code (12 atoms): 133 s on 8 vCPUs (AMD EPYC).", "single points in four functionals, with PBE0's charges and bond orders, in the DFT code (12 atoms): 67 s on 8 vCPUs (AMD EPYC).", "PBE0-D3(BJ) relaxations and vibrations, in the DFT code, 2 runs (5 to 7 atoms): 18 to 87 s each on 4 vCPUs (AMD EPYC).", "single points in four functionals, with PBE0's charges and bond orders, in the DFT code, 2 runs (5 to 7 atoms): 11 to 20 s each on 4 vCPUs (AMD EPYC).", "CCSD(T) in a triple-zeta basis, and MP2 in a quadruple-zeta one, in the DFT code (12 atoms): 118 s on 16 vCPUs (AMD EPYC).", "CCSD(T) in a triple-zeta basis, and MP2 in a quadruple-zeta one, in the DFT code (5 atoms): 15 s on 8 vCPUs (AMD EPYC).", "CCSD(T) in a triple-zeta basis, and MP2 in a quadruple-zeta one, in the DFT code (7 atoms): 5 s on 4 vCPUs (AMD EPYC).", "PBE0-D3(BJ) single points of the two unrelaxed fragments, in the DFT code (5 atoms): 8 s on 4 vCPUs (AMD EPYC)."]}